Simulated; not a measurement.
{"formula": "AgMgIn4Se8", "space_group": "R3m", "property": "relaxed structure and formation energy", "method": {"name": "r²SCAN+rVV10", "program": "dft"}, "notes": ["A learned potential took the relaxation's first steps, and DFT finished it. No distortion of lower symmetry was looked for, except any that an order of spins or orbitals brings, so the crystal may be unstable against one.", "The hull is built from a list of measured and predicted phases of these elements, in the same method. Most of those were relaxed by a learned potential and then loosely by DFT, which in a few left the potential's cell as it was.", "In our tests the cohesive energies of 22 transition metals missed by 0.4 eV per atom on average, and a compound carries its elements' errors in proportion.", "The states at the Fermi level are averaged over about 0.1 eV.", "A label such as In1 counts that element's sites, in the structure's order.", "The formation energy is relative to fcc Ag, hcp Mg, fcc In and trigonal Se.", "Our list of phases has no other structure of this formula, so none was compared."], "structure": {"cell": {"a": 7.985, "c": 19.447}, "sites": [["Ag", "3a", 0, 0, 0], ["Mg", "3a", 0, 0, 0.3784], ["In", "3a", 0, 0, 0.7612], ["In", "9b", 0.1605, 0.8395, 0.2163], ["Se", "3a", 0, 0, 0.1347], ["Se", "3a", 0, 0, 0.6249], ["Se", "9b", 0.1529, 0.8471, 0.467], ["Se", "9b", 0.1776, 0.8224, 0.964]], "relaxed_in": "r²SCAN+rVV10", "before_relaxation": {"source": "a calculated one from the Alexandria database", "space_group": "R3m", "cell": {"a": 8.102, "c": 19.76}, "sites": [["Ag", "3a", 0, 0, 0], ["Mg", "3a", 0, 0, 0.3776], ["In", "3a", 0, 0, 0.7605], ["In", "9b", 0.1605, 0.8395, 0.2158], ["Se", "3a", 0, 0, 0.1348], ["Se", "3a", 0, 0, 0.6238], ["Se", "9b", 0.1521, 0.8479, 0.4665], ["Se", "9b", 0.178, 0.822, 0.9635]]}}, "values": {"formation_energy_eV_per_atom": -0.672, "energy_above_hull_meV_per_atom": 51, "cohesive_energy_eV_per_atom": 3.33, "band_gap_eV": 0.0, "states_at_fermi_level_per_eV_per_atom": 0.71, "unenhanced_sommerfeld_coefficient_mJ_per_K2_per_mol_of_atoms": 1.68, "density_g_per_cm3": 5.67, "volume_Å3_per_atom": 25.57, "magnetic_order": "none", "dimensions_of_bonding": 3, "is_polar": true, "nearest_neighbours_Å": {"Ag–Se": 2.55, "In–Se": 2.61, "Mg–Se": 2.67}, "neighbours": {"Ag": "4 Se (3 at 2.55 and 1 at 2.62 Å) [AgSe₄ tetrahedron, angles 106 to 113°]", "Mg": "6 Se (3 at 2.67 and 3 at 2.73 Å) [MgSe₆ octahedron, angles 84 to 93°]", "In1": "4 Se (3 at 2.61 and 1 at 2.65 Å) [InSe₄ tetrahedron]", "In2": "6 Se at 2.70 to 2.80 Å [InSe₆ octahedron, angles 83 to 95°]", "Se1": "1 Ag at 2.62 Å and 3 In at 2.73 Å", "Se2": "4 In (1 at 2.65 and 3 at 2.80 Å)", "Se3": "3 In (1 at 2.61 and 2 at 2.78 Å) and 1 Mg at 2.73 Å", "Se4": "1 Ag at 2.55 Å, 1 Mg at 2.67 Å and 2 In at 2.70 Å"}, "shortest_distances_of_other_pairs_Å": {"In–In": 3.84, "Mg–In": 3.86}, "lowest_mixture_of_other_formulas": [{"formula": "AgIn5Se8", "space_group": "F-43m", "share_of_atoms": 0.5, "formation_energy_eV_per_atom": -0.63, "structure_is_by_analogy": true}, {"formula": "MgIn2Se4", "space_group": "P-1", "share_of_atoms": 0.25, "formation_energy_eV_per_atom": -0.918, "structure_is_from": "the Materials Project"}, {"formula": "AgInSe2", "space_group": "I-42d", "share_of_atoms": 0.143, "formation_energy_eV_per_atom": -0.499, "structure_is_from": "the Materials Project"}, {"formula": "MgSe2", "space_group": "Pa-3", "share_of_atoms": 0.107, "formation_energy_eV_per_atom": -1.004, "structure_is_from": "the Materials Project"}], "energy_above_that_mixture_meV_per_atom": 51}, "notes_on_the_results": {"notes": ["Through its 4 Se, Ag shares corners with 3 Mg and 9 In. Through its 6 Se, Mg shares edges with 6 In, and corners with 3 Ag and 3 In. Through its 4 Se, In1 shares corners with 3 Mg and 9 In (In–Se–In 119 to 122°). Through its 6 Se, In2 shares edges with 2 Mg and 4 In, and corners with 3 Ag and 3 In (In–Se–In 119 to 122°).", "The AgIn₅Se₈ in the mixture lies 6 meV per atom below a measured form, which is in space group P-42m (COD 1509418).", "No lower state came from starting with parallel spins. The first, coarse run had moments, which died in the relaxation."], "on_the_method": {"known_error": "On compounds with a large volume per atom in our tests, it missed measured formation enthalpies by 0.06 eV per atom and volumes by 1.7% on average. Its competing phases and elements may have used any of our builds. Put on one zero, their energies agreed within 0.13 meV per atom in nine of ten, but about one magnetic run in fifty ended in another state."}}, "run_times": {"relaxation_and_ground_state": ["The learned potential PET-MAD, first guess at the structure, which DFT may not use (14 atoms): 13 s on 4 vCPUs (AMD EPYC).", "r²SCAN+rVV10 single point, 2 runs (14 atoms): 18 s (98 k-points, light settings) and 21 s (3×3×3 k-mesh, spin-polarised) on 4 vCPUs (AMD EPYC).", "r²SCAN+rVV10 single point, 3 runs (14 atoms): from 12 s (98 k-points, spin-polarised, light settings) to 15 s (7×7×7 k-mesh) on 16 vCPUs (AMD EPYC), summing to 39 s.", "r²SCAN+rVV10 relaxation, 2 runs (14 atoms, 5×5×5 k-mesh, spin-polarised, 5 steps): 28 to 35 s each on 16 vCPUs (AMD EPYC).", "r²SCAN+rVV10 single point with band energies (14 atoms, 5×5×5 k-mesh, bands at 91 k-points): 22 s on 16 vCPUs (AMD EPYC).", "Together these used 37 vCPU-minutes."]}}